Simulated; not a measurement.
{"material": "PdCu on H-terminated diamond(001)", "family": "contacts to diamond", "design": {"semiconductor": "diamond", "face": "(001)", "contact": "PdCu", "termination": "H"}, "name": "PdCu on H-terminated diamond(001)", "semiconductor": "diamond", "semiconductor_face": "(001)", "contact": "PdCu", "contact_structure": "relaxed from COD 9008813", "contact_space_group": "Pm-3m", "spin": "none, so any magnetic order is left out", "terminating_element": "H", "segregated_element": null, "method": "Periodic cells of alternating semiconductor and contact, each with two interfaces and its own orientation of the contact, which takes the strain. The learned potential PET-MAD chose each cell's endings and arrangement. Our DFT code then relaxed all but the semiconductor's middle in r²SCAN (PAW, 480 eV). A barrier joins r²SCAN's Fermi level to the bulk's HSE06 band edges through the electrostatic potential in that middle, with spin–orbit coupling in the valence edge. It and the interface energy are means of the cell's two interfaces. The interface energy is against the bulk semiconductor and the strained contact, whose strain energy is the learned potential's, at the chemical potentials given, which are in the middle of any range that is left free, and against the pure element for any added atoms. That with no reservoir has each cell at the potentials that favour it least, of those that the two crystals allow. A relaxation has settled once its forces are under 0.12 eV/Å and the next step promises under 0.03 eV, or once they are under 0.35 eV/Å and two steps have gained under 0.03 eV.", "check_against_measurements": {"summary": "This method failed its comparison with measurements on such contacts. Against published hole barriers of 38 contacts on bare or terminated diamond, it was 0.62 eV off (root mean square), and 0.31 eV too high on average. The difference between two contacts or terminations was 0.66 eV off, which ties with the 0.67 eV of predicting none. Compounds and interface energies are unchecked. That comparison came before terminated faces were made to keep their order, and a rerun of most of those cases was no better. The calculated gap is 5.30 eV, against a measured 5.47 (as quoted by Baumann and Nemanich, Journal of Applied Physics 83, 2072, 1998). So these values are this method's, and aren't known to be a real contact's.", "properties": {}}, "notes": ["every interface is clean and at 0 K; the search lets the outer 3 to 4 Å of each crystal mix, which for a reactive metal can take up most or all of the contact, as that may be only 11 Å thick", "the search is short and can miss the lowest arrangement, and the barriers have no image lowering or band bending", "the k-mesh is shifted to leave out the zone's centre, so states at a band's very edge aren't sampled; a negative barrier means that the Fermi level lies in the band, and its size is rough", "VASP supplied the band edges' small steps from the k-mesh to the true extrema, and the spin–orbit shift", "each face has one terminating atom for each of its outer atoms, and the search favoured arrangements that keep that layer on it under the contact"], "caution": "Some of these results are doubtful; see the notes after them.", "electron_barrier_eV": 4.9, "hole_barrier_eV": 0.39, "hse06_band_gap_eV": 5.3, "interface_energy_J_per_m2": 1.64, "interface_energy_with_no_reservoir_J_per_m2": 1.64, "values_are": "means over the cells", "cells_without_a_result": 0, "barrier_standard_error_eV": 0.1, "barrier_standard_error_is": "from the 0.14 eV by which such a contact's cells usually scatter", "chemical_potentials_against_the_elements_eV": {"C": 0.0, "Pd": -0.13, "Cu": -0.13}, "cells": [{"contact_face": "(110)", "contact_strains_percent": [3.5, -2.4], "area_angstrom2": 38.0, "formula": "C132H12Cu21Pd21", "electron_barrier_eV": 4.89, "hole_barrier_eV": 0.41, "interface_energy_J_per_m2": 1.63, "k_mesh": [6, 4, 1], "largest_force_eV_per_angstrom": 0.061, "relaxation_settled": true, "thickest_mixed_layer_angstrom": 0.0, "contact_atoms": 42, "contact_atoms_over_3.6_angstrom_from_the_semiconductors": 32, "structure_from_the_learned_potential": {"lattice_angstrom": [[5.035, 0.0, 0.0], [0.0, 7.553, 0.0], [-1.329, 1.164, 37.761]], "species": ["Cu", "Cu", "Pd", "Pd", "Cu", "Pd", "Pd", "Cu", "Pd", "Pd", "Cu", "Cu", "H", "H", "H", "H", "H", "H", "C", "C", "C", "C", "C", "C", "C", "C", "C", "C", "C", "C", "C", "C", "C", "C", "C", "C", "C", "C", "C", "C", "C", "C", "C", "C", "C", "C", "C", "C", "C", "C", "C", "C", "C", "C", "C", "C", "C", "C", "C", "C", "C", "C", "C", "C", "C", "C", "C", "C", "C", "C", "C", "C", "C", "C", "C", "C", "C", "C", "C", "C", "C", "C", "C", "C", "C", "C", "C", "C", "C", "C", "C", "C", "C", "C", "C", "C", "C", "C", "C", "C", "C", "C", "C", "C", "C", "C", "C", "C", "C", "C", "C", "C", "C", "C", "C", "C", "C", "C", "C", "C", "C", "C", "C", "C", "C", "C", "C", "C", "C", "C", "C", "C", "C", "C", "C", "C", "C", "C", "C", "C", "C", "C", "C", "C", "C", "C", "C", "C", "C", "C", "H", "H", "H", "H", "H", "H", "Cu", "Pd", "Pd", "Cu", "Cu", "Pd", "Pd", "Cu", "Pd", "Pd", "Cu", "Cu", "Pd", "Pd", "Pd", "Cu", "Cu", "Cu", "Pd", "Pd", "Pd", "Cu", "Cu", "Cu", "Pd", "Pd", "Pd", "Cu", "Cu", "Cu"], "cartesian_positions_angstrom": [[3.629, 0.068, -14.259], [1.957, 2.578, -14.248], [1.112, 0.062, -14.272], [4.475, 2.586, -14.27], [0.281, 5.098, -14.242], [2.798, 5.095, -14.261], [4.457, 6.37, -12.189], [0.29, 1.33, -12.207], [2.807, 1.32, -12.181], [1.138, 3.839, -12.179], [1.94, 6.366, -12.201], [3.655, 3.837, -12.194], [1.23, 3.779, -9.857], [3.796, 1.258, -9.848], [3.806, 6.295, -9.848], [3.792, 3.775, -9.844], [1.239, 6.298, -9.842], [1.244, 1.254, -9.845], [0.806, 3.774, -8.834], [4.228, 3.775, -8.834], [4.235, 6.298, -8.832], [4.235, 1.254, -8.837], [0.811, 6.295, -8.831], [0.815, 1.257, -8.833], [3.872, 5.036, -8.027], [3.876, 2.514, -8.026], [3.871, 0.001, -8.021], [1.172, 2.517, -8.023], [1.165, 5.035, -8.024], [1.166, -0.001, -8.019], [2.524, 2.516, -7.213], [2.519, 5.035, -7.216], [2.518, 0.001, -7.21], [5.042, 2.516, -7.034], [5.036, 0.002, -7.032], [5.036, 5.036, -7.032], [2.517, 1.261, -6.283], [2.517, 6.292, -6.288], [2.521, 3.777, -6.288], [5.033, 3.775, -6.184], [0.001, 6.296, -6.183], [5.034, 1.26, -6.178], [1.272, 1.259, -5.341], [1.273, 3.775, -5.344], [1.273, 6.294, -5.345], [3.761, 1.259, -5.339], [3.762, 6.291, -5.344], [3.762, 3.777, -5.34], [1.272, -0.002, -4.453], [1.273, 5.037, -4.452], [3.763, 5.034, -4.448], [1.273, 2.516, -4.449], [3.764, 2.519, -4.45], [3.762, -0.002, -4.452], [2.518, 0.0, -3.561], [2.518, 2.518, -3.561], [2.518, 5.036, -3.561], [0.0, 0.0, -3.561], [0.0, 2.518, -3.561], [0.0, 5.036, -3.561], [2.518, 1.259, -2.67], [2.518, 3.777, -2.67], [2.518, 6.294, -2.67], [0.0, 1.259, -2.67], [0.0, 3.777, -2.67], [5.036, 6.294, -2.67], [3.777, 6.294, -1.78], [3.777, 1.259, -1.78], [3.777, 3.777, -1.78], [1.259, 6.294, -1.78], [1.259, 1.259, -1.78], [1.259, 3.777, -1.78], [3.777, 7.553, -0.89], [3.777, 2.518, -0.89], [3.777, 5.036, -0.89], [1.259, 7.553, -0.89], [1.259, 2.518, -0.89], [1.259, 5.036, -0.89], [0.0, 5.036, 0.0], [0.0, 0.0, 0.0], [0.0, 2.518, 0.0], [2.518, 5.036, 0.0], [2.518, 0.0, 0.0], [2.518, 2.518, 0.0], [0.0, 6.294, 0.89], [0.0, 1.259, 0.89], [0.0, 3.777, 0.89], [2.518, 6.294, 0.89], [2.518, 1.259, 0.89], [2.518, 3.777, 0.89], [1.259, 3.777, 1.78], [1.259, 6.294, 1.78], [1.259, 1.259, 1.78], [3.777, 3.777, 1.78], [3.777, 6.294, 1.78], [3.777, 1.259, 1.78], [1.259, 5.036, 2.67], [1.259, 7.553, 2.67], [1.259, 2.518, 2.67], [3.777, 5.036, 2.67], [3.777, 7.553, 2.67], [3.777, 2.518, 2.67], [2.518, 2.518, 3.561], [2.518, 5.036, 3.561], [2.518, 0.0, 3.561], [5.036, 2.518, 3.561], [5.036, 5.036, 3.561], [5.036, 0.0, 3.561], [2.519, 1.258, 4.443], [2.516, 3.777, 4.443], [2.515, 6.294, 4.442], [-0.004, 1.259, 4.453], [5.033, 6.293, 4.453], [5.034, 3.777, 4.454], [3.76, 1.261, 5.337], [1.272, 1.262, 5.334], [3.76, 3.777, 5.334], [3.759, 6.296, 5.333], [1.271, 6.295, 5.335], [1.271, 3.774, 5.332], [3.76, 2.518, 6.224], [3.758, 5.037, 6.221], [1.27, 2.522, 6.226], [3.757, 7.554, 6.221], [1.271, 0.002, 6.223], [1.27, 5.032, 6.22], [5.031, 2.517, 7.064], [5.031, 0.002, 7.059], [5.032, 5.037, 7.059], [2.515, 2.522, 7.165], [2.513, 5.033, 7.164], [2.516, -0.001, 7.168], [5.032, 3.778, 7.911], [-0.005, 6.296, 7.912], [5.03, 1.258, 7.915], [2.514, 6.293, 8.092], [2.513, 1.261, 8.089], [2.512, 3.777, 8.096], [1.16, 6.296, 8.902], [3.867, 6.298, 8.906], [1.158, 3.776, 8.904], [3.863, 1.258, 8.901], [3.867, 3.776, 8.905], [1.161, 1.259, 8.905], [4.225, 7.558, 9.716], [0.8, 5.035, 9.706], [0.801, 2.517, 9.714], [0.802, 7.553, 9.712], [4.226, 2.514, 9.709], [4.224, 5.038, 9.714], [1.223, 5.038, 10.72], [1.233, 0.001, 10.723], [3.794, 2.521, 10.721], [3.794, 7.554, 10.735], [3.786, 5.04, 10.723], [1.229, 2.514, 10.736], [4.0, 2.505, 13.075], [1.482, 2.514, 13.05], [3.186, -0.018, 13.045], [2.327, 5.028, 13.085], [0.67, -0.004, 13.08], [4.843, 5.028, 13.071], [3.154, 3.749, 15.147], [2.313, 1.233, 15.11], [1.468, 6.274, 15.15], [4.831, 1.238, 15.146], [0.637, 3.753, 15.13], [3.984, 6.276, 15.132], [4.823, 5.009, 17.223], [1.474, 2.486, 17.22], [3.138, 7.53, 17.222], [2.305, 5.008, 17.232], [3.992, 2.49, 17.237], [0.62, 7.528, 17.236], [3.145, 3.75, 19.319], [4.826, 1.23, 19.324], [1.467, 6.266, 19.318], [0.627, 3.749, 19.315], [2.308, 1.232, 19.323], [3.984, 6.268, 19.318], [1.461, 2.491, 21.413], [3.149, 7.52, 21.416], [4.823, 5.006, 21.416], [3.978, 2.489, 21.404], [0.632, 7.521, 21.409], [2.304, 5.008, 21.405]]}, "structure_relaxed_in_r2scan": {"lattice_angstrom": [[5.035, 0.0, 0.0], [0.0, 7.553, 0.0], [-1.327, 1.178, 37.823]], "species": ["Cu", "Cu", "Pd", "Pd", "Cu", "Pd", "Pd", "Cu", "Pd", "Pd", "Cu", "Cu", "H", "H", "H", "H", "H", "H", "C", "C", "C", "C", "C", "C", "C", "C", "C", "C", "C", "C", "C", "C", "C", "C", "C", "C", "C", "C", "C", "C", "C", "C", "C", "C", "C", "C", "C", "C", "C", "C", "C", "C", "C", "C", "C", "C", "C", "C", "C", "C", "C", "C", "C", "C", "C", "C", "C", "C", "C", "C", "C", "C", "C", "C", "C", "C", "C", "C", "C", "C", "C", "C", "C", "C", "C", "C", "C", "C", "C", "C", "C", "C", "C", "C", "C", "C", "C", "C", "C", "C", "C", "C", "C", "C", "C", "C", "C", "C", "C", "C", "C", "C", "C", "C", "C", "C", "C", "C", "C", "C", "C", "C", "C", "C", "C", "C", "C", "C", "C", "C", "C", "C", "C", "C", "C", "C", "C", "C", "C", "C", "C", "C", "C", "C", "C", "C", "C", "C", "C", "C", "H", "H", "H", "H", "H", "H", "Cu", "Pd", "Pd", "Cu", "Cu", "Pd", "Pd", "Cu", "Pd", "Pd", "Cu", "Cu", "Pd", "Pd", "Pd", "Cu", "Cu", "Cu", "Pd", "Pd", "Pd", "Cu", "Cu", "Cu", "Pd", "Pd", "Pd", "Cu", "Cu", "Cu"], "cartesian_positions_angstrom": [[3.629, 0.056, -14.288], [1.956, 2.567, -14.277], [1.112, 0.052, -14.303], [4.474, 2.574, -14.301], [0.28, 5.087, -14.271], [2.798, 5.084, -14.292], [4.455, 6.357, -12.216], [0.289, 1.318, -12.242], [2.807, 1.31, -12.21], [1.137, 3.828, -12.205], [1.939, 6.355, -12.236], [3.654, 3.826, -12.229], [1.233, 3.777, -9.853], [3.798, 1.259, -9.846], [3.803, 6.295, -9.851], [3.799, 3.776, -9.841], [1.235, 6.292, -9.841], [1.239, 1.259, -9.842], [0.808, 3.778, -8.831], [4.225, 3.777, -8.827], [4.227, 6.294, -8.832], [4.225, 1.259, -8.829], [0.812, 6.294, -8.827], [0.81, 1.258, -8.828], [3.865, 5.036, -8.023], [3.865, 2.518, -8.022], [3.867, -0.0, -8.024], [1.168, 2.518, -8.024], [1.171, 5.036, -8.023], [1.17, -0.001, -8.021], [2.516, 2.517, -7.215], [2.518, 5.035, -7.214], [2.519, 0.0, -7.215], [5.034, 2.519, -7.03], [5.036, -0.0, -7.03], [5.036, 5.035, -7.03], [2.518, 1.259, -6.287], [2.519, 6.295, -6.287], [2.518, 3.776, -6.287], [5.035, 3.777, -6.179], [-0.0, 6.294, -6.179], [5.036, 1.259, -6.18], [1.272, 1.259, -5.342], [1.272, 3.776, -5.341], [1.272, 6.295, -5.342], [3.764, 1.259, -5.342], [3.764, 6.294, -5.34], [3.763, 3.776, -5.34], [1.273, 0.0, -4.451], [1.273, 5.036, -4.452], [3.763, 5.035, -4.451], [1.273, 2.517, -4.451], [3.763, 2.517, -4.45], [3.763, 0.001, -4.451], [2.518, 0.0, -3.561], [2.518, 2.518, -3.561], [2.518, 5.036, -3.561], [0.0, 0.0, -3.561], [0.0, 2.518, -3.561], [0.0, 5.036, -3.561], [2.518, 1.259, -2.67], [2.518, 3.777, -2.67], [2.518, 6.294, -2.67], [0.0, 1.259, -2.67], [0.0, 3.777, -2.67], [5.036, 6.294, -2.67], [3.777, 6.294, -1.78], [3.777, 1.259, -1.78], [3.777, 3.777, -1.78], [1.259, 6.294, -1.78], [1.259, 1.259, -1.78], [1.259, 3.777, -1.78], [3.777, 7.553, -0.89], [3.777, 2.518, -0.89], [3.777, 5.036, -0.89], [1.259, 7.553, -0.89], [1.259, 2.518, -0.89], [1.259, 5.036, -0.89], [0.0, 5.036, 0.0], [0.0, 0.0, 0.0], [0.0, 2.518, 0.0], [2.518, 5.036, 0.0], [2.518, 0.0, 0.0], [2.518, 2.518, 0.0], [0.0, 6.294, 0.89], [0.0, 1.259, 0.89], [0.0, 3.777, 0.89], [2.518, 6.294, 0.89], [2.518, 1.259, 0.89], [2.518, 3.777, 0.89], [1.259, 3.777, 1.78], [1.259, 6.294, 1.78], [1.259, 1.259, 1.78], [3.777, 3.777, 1.78], [3.777, 6.294, 1.78], [3.777, 1.259, 1.78], [1.259, 5.036, 2.67], [1.259, 7.553, 2.67], [1.259, 2.518, 2.67], [3.777, 5.036, 2.67], [3.777, 7.553, 2.67], [3.777, 2.518, 2.67], [2.518, 2.518, 3.561], [2.518, 5.036, 3.561], [2.518, 0.0, 3.561], [5.036, 2.518, 3.561], [5.036, 5.036, 3.561], [5.036, 0.0, 3.561], [2.518, 1.259, 4.445], [2.517, 3.777, 4.445], [2.518, 6.294, 4.445], [-0.001, 1.259, 4.455], [5.034, 6.294, 4.456], [5.035, 3.777, 4.455], [3.761, 1.258, 5.34], [1.273, 1.258, 5.34], [3.762, 3.776, 5.34], [3.761, 6.295, 5.34], [1.273, 6.295, 5.339], [1.273, 3.777, 5.34], [3.761, 2.517, 6.229], [3.762, 5.035, 6.228], [1.273, 2.517, 6.229], [3.762, 7.554, 6.23], [1.272, -0.0, 6.23], [1.273, 5.036, 6.229], [5.035, 2.519, 7.066], [5.035, -0.0, 7.068], [5.035, 5.035, 7.066], [2.517, 2.518, 7.176], [2.517, 5.036, 7.175], [2.517, -0.0, 7.176], [5.034, 3.776, 7.918], [-0.0, 6.293, 7.918], [5.034, 1.26, 7.917], [2.516, 6.294, 8.103], [2.518, 1.259, 8.103], [2.517, 3.777, 8.102], [1.169, 6.295, 8.911], [3.865, 6.294, 8.912], [1.17, 3.777, 8.911], [3.866, 1.26, 8.911], [3.865, 3.776, 8.911], [1.169, 1.259, 8.91], [4.225, 7.553, 9.717], [0.812, 5.035, 9.716], [0.807, 2.518, 9.716], [0.808, 7.554, 9.716], [4.224, 2.518, 9.718], [4.226, 5.035, 9.717], [1.234, 5.034, 10.731], [1.238, 0.002, 10.729], [3.795, 2.518, 10.731], [3.8, 7.552, 10.738], [3.803, 5.037, 10.734], [1.231, 2.518, 10.739], [4.0, 2.505, 13.109], [1.483, 2.513, 13.077], [3.186, -0.019, 13.074], [2.326, 5.027, 13.12], [0.669, -0.007, 13.114], [4.842, 5.027, 13.098], [3.155, 3.749, 15.177], [2.314, 1.234, 15.138], [1.469, 6.274, 15.18], [4.832, 1.238, 15.174], [0.638, 3.753, 15.158], [3.985, 6.276, 15.16], [4.825, 5.01, 17.252], [1.476, 2.487, 17.249], [3.14, 7.532, 17.251], [2.307, 5.008, 17.261], [3.994, 2.491, 17.266], [0.622, 7.528, 17.265], [3.146, 3.751, 19.348], [4.828, 1.231, 19.353], [1.469, 6.268, 19.348], [0.629, 3.75, 19.345], [2.31, 1.233, 19.353], [3.986, 6.269, 19.347], [1.462, 2.493, 21.443], [3.151, 7.522, 21.447], [4.825, 5.008, 21.447], [3.98, 2.491, 21.435], [0.634, 7.522, 21.439], [2.306, 5.009, 21.436]]}}, {"contact_face": "(110)", "contact_strains_percent": [5.8, -4.6], "area_angstrom2": 50.7, "formula": "C160H16Cu28Pd28", "electron_barrier_eV": 4.92, "hole_barrier_eV": 0.37, "interface_energy_J_per_m2": 1.65, "k_mesh": [6, 4, 1], "largest_force_eV_per_angstrom": 0.349, "relaxation_settled": true, "thickest_mixed_layer_angstrom": 0.0, "contact_atoms": 56, "contact_atoms_over_3.6_angstrom_from_the_semiconductors": 41, "structure_from_the_learned_potential": {"lattice_angstrom": [[-5.035, 0.0, 0.0], [-2.518, -10.071, 0.0], [-0.442, 1.224, 35.836]], "species": ["Cu", "Cu", "Pd", "Pd", "Pd", "Pd", "Cu", "Cu", "Cu", "Cu", "Cu", "Cu", "Pd", "Pd", "Pd", "Pd", "H", "H", "H", "H", "H", "H", "H", "H", "C", "C", "C", "C", "C", "C", "C", "C", "C", "C", "C", "C", "C", "C", "C", "C", "C", "C", "C", "C", "C", "C", "C", "C", "C", "C", "C", "C", "C", "C", "C", "C", "C", "C", "C", "C", "C", "C", "C", "C", "C", "C", "C", "C", "C", "C", "C", "C", "C", "C", "C", "C", "C", "C", "C", "C", "C", "C", "C", "C", "C", "C", "C", "C", "C", "C", "C", "C", "C", "C", "C", "C", "C", "C", "C", "C", "C", "C", "C", "C", "C", "C", "C", "C", "C", "C", "C", "C", "C", "C", "C", "C", "C", "C", "C", "C", "C", "C", "C", "C", "C", "C", "C", "C", "C", "C", "C", "C", "C", "C", "C", "C", "C", "C", "C", "C", "C", "C", "C", "C", "C", "C", "C", "C", "C", "C", "C", "C", "C", "C", "C", "C", "C", "C", "C", "C", "C", "C", "C", "C", "C", "C", "C", "C", "C", "C", "C", "C", "C", "C", "C", "C", "C", "C", "C", "C", "C", "C", "C", "C", "H", "H", "H", "H", "H", "H", "H", "H", "Pd", "Pd", "Pd", "Pd", "Cu", "Cu", "Cu", "Cu", "Cu", "Cu", "Pd", "Pd", "Pd", "Cu", "Pd", "Cu", "Pd", "Pd", "Pd", "Pd", "Cu", "Cu", "Cu", "Cu", "Pd", "Pd", "Pd", "Pd", "Cu", "Cu", "Cu", "Cu", "Pd", "Pd", "Pd", "Pd", "Cu", "Cu", "Cu", "Cu"], "cartesian_positions_angstrom": [[-5.729, -6.295, -13.398], [-4.53, -1.242, -13.386], [-6.388, -8.805, -13.382], [-5.13, -3.768, -13.353], [-3.213, -6.293, -13.339], [-2.011, -1.249, -13.336], [-3.87, -8.807, -13.278], [-2.613, -3.769, -13.245], [-1.123, -2.596, -11.325], [-2.304, -7.643, -11.329], [-5.444, -9.967, -11.329], [-4.093, -4.944, -11.331], [-4.819, -7.455, -11.283], [-1.578, -5.151, -11.283], [-0.413, -0.082, -11.276], [-3.638, -2.392, -11.277], [-3.776, -10.049, -8.952], [-3.78, -2.544, -8.957], [-1.257, -5.014, -8.957], [-6.293, -7.572, -8.947], [-3.772, -7.571, -8.95], [-3.776, -5.02, -8.941], [-1.255, -2.534, -8.948], [-6.293, -10.052, -8.946], [-3.773, -9.616, -7.938], [-6.293, -8.007, -7.938], [-1.26, -2.965, -7.937], [-3.774, -8.002, -7.937], [-3.776, -4.584, -7.932], [-3.777, -2.972, -7.935], [-1.259, -4.578, -7.94], [-6.293, -9.62, -7.937], [-2.518, -2.611, -7.127], [-5.037, -2.613, -7.127], [-5.037, -4.938, -7.128], [-5.034, -9.977, -7.129], [-2.514, -7.642, -7.126], [-2.516, -4.939, -7.128], [-5.035, -7.648, -7.127], [-2.516, -9.971, -7.125], [-2.517, -1.259, -6.315], [-5.037, -1.255, -6.318], [-5.031, -6.293, -6.319], [-2.516, -6.291, -6.314], [-2.518, -3.775, -6.141], [-5.033, -3.776, -6.138], [-5.034, -8.812, -6.142], [-2.516, -8.808, -6.138], [-1.257, -1.259, -5.389], [-3.776, -6.294, -5.386], [-3.779, -1.26, -5.391], [-6.288, -6.294, -5.391], [-1.259, -3.777, -5.291], [-3.775, -3.775, -5.289], [-6.292, -8.815, -5.29], [-3.776, -8.812, -5.289], [-3.776, -2.507, -4.446], [-1.26, -2.508, -4.448], [-3.777, -5.043, -4.448], [-6.294, -5.046, -4.448], [-3.777, -7.544, -4.446], [-1.257, -0.011, -4.448], [-3.778, -0.013, -4.447], [-6.293, -7.543, -4.45], [-5.036, -10.071, -3.561], [-5.036, -7.553, -3.561], [-5.036, -5.036, -3.561], [-2.518, -10.071, -3.561], [-2.518, -7.553, -3.561], [-2.518, -5.036, -3.561], [-2.518, -2.518, -3.561], [-5.036, -2.518, -3.561], [-5.036, -8.812, -2.67], [-5.036, -6.294, -2.67], [-5.036, -3.777, -2.67], [-2.518, -8.812, -2.67], [-2.518, -6.294, -2.67], [-2.518, -3.777, -2.67], [-2.518, -1.259, -2.67], [-5.036, -1.259, -2.67], [-1.259, -1.259, -1.78], [-3.777, -8.812, -1.78], [-3.777, -6.294, -1.78], [-3.777, -1.259, -1.78], [-6.294, -8.812, -1.78], [-6.294, -6.294, -1.78], [-1.259, -3.777, -1.78], [-3.777, -3.777, -1.78], [-3.777, -10.071, -0.89], [-3.777, -7.553, -0.89], [-3.777, -5.036, -0.89], [-3.777, 0.0, -0.89], [-6.294, -7.553, -0.89], [-6.294, -5.036, -0.89], [-1.259, -2.518, -0.89], [-3.777, -2.518, -0.89], [-5.036, -2.518, 0.0], [-2.518, -10.071, 0.0], [-2.518, -7.553, 0.0], [-2.518, -2.518, 0.0], [-5.036, -10.071, 0.0], [-5.036, -7.553, 0.0], [-5.036, -5.036, 0.0], [-2.518, -5.036, 0.0], [-5.036, -1.259, 0.89], [-2.518, -8.812, 0.89], [-2.518, -6.294, 0.89], [-2.518, -1.259, 0.89], [-5.036, -8.812, 0.89], [-5.036, -6.294, 0.89], [-5.036, -3.777, 0.89], [-2.518, -3.777, 0.89], [-3.777, -3.777, 1.78], [-3.777, -1.259, 1.78], [-6.294, -8.812, 1.78], [-1.259, -3.777, 1.78], [-1.259, -1.259, 1.78], [-3.777, -8.812, 1.78], [-3.777, -6.294, 1.78], [-6.294, -6.294, 1.78], [-3.777, -2.518, 2.67], [-6.294, -10.071, 2.67], [-6.294, -7.553, 2.67], [-1.259, -2.518, 2.67], [-3.777, -10.071, 2.67], [-3.777, -7.553, 2.67], [-3.777, -5.036, 2.67], [-1.259, -5.036, 2.67], [-2.518, -5.036, 3.561], [-2.518, -2.518, 3.561], [-5.036, -10.071, 3.561], [-5.036, -5.036, 3.561], [-5.036, -2.518, 3.561], [-2.518, -10.071, 3.561], [-2.518, -7.553, 3.561], [-5.036, -7.553, 3.561], [-2.519, -3.79, 4.451], [-5.036, -1.245, 4.448], [-2.518, -8.826, 4.449], [-5.035, -6.281, 4.45], [-5.035, -8.827, 4.45], [-5.039, -3.789, 4.45], [-2.518, -1.245, 4.45], [-2.52, -6.281, 4.451], [-1.258, -1.242, 5.338], [-3.779, -3.787, 5.338], [-1.261, -3.791, 5.34], [-3.776, -8.824, 5.339], [-6.295, -8.825, 5.338], [-3.778, -1.247, 5.339], [-3.777, -6.278, 5.342], [-6.295, -6.283, 5.338], [-3.781, -2.518, 6.179], [-1.26, -2.515, 6.175], [-3.777, -7.553, 6.178], [-6.293, -7.554, 6.179], [-3.776, -0.0, 6.28], [-3.775, -10.07, 6.282], [-6.299, -5.038, 6.279], [-3.775, -5.03, 6.282], [-5.034, -7.554, 7.03], [-2.518, -7.552, 7.028], [-5.04, -2.518, 7.03], [-2.521, -2.516, 7.026], [-2.518, 0.0, 7.208], [0.002, 0.003, 7.208], [-2.518, -5.034, 7.212], [-5.039, -5.034, 7.205], [-5.036, -6.388, 8.017], [-2.515, -8.714, 8.021], [-5.031, -8.719, 8.022], [-2.52, -1.352, 8.023], [-5.038, -1.352, 8.023], [-2.517, -6.389, 8.021], [-2.526, -3.678, 8.018], [-5.037, -3.683, 8.02], [-1.264, -3.324, 8.823], [-6.289, -8.36, 8.828], [-6.291, -6.748, 8.829], [-3.782, -3.325, 8.829], [-3.773, -8.353, 8.831], [-3.78, -1.715, 8.83], [-1.261, -1.712, 8.828], [-3.778, -6.743, 8.828], [-3.782, -3.752, 9.841], [-6.288, -8.788, 9.84], [-6.289, -6.314, 9.842], [-1.262, -3.756, 9.839], [-3.768, -8.783, 9.851], [-3.778, -6.314, 9.84], [-1.26, -1.27, 9.835], [-3.786, -1.279, 9.848], [-2.037, -3.921, 12.164], [-3.378, -8.938, 12.168], [-4.019, -1.163, 12.162], [-5.291, -6.204, 12.172], [-2.775, -6.419, 12.226], [-5.893, -8.722, 12.227], [-1.502, -1.387, 12.225], [-4.552, -3.698, 12.21], [-3.031, -2.543, 14.138], [-4.33, -7.571, 14.16], [-3.681, -5.055, 14.228], [-2.433, -0.022, 14.225], [-5.55, -2.551, 14.26], [-4.951, -0.025, 14.271], [-6.848, -7.577, 14.278], [-6.2, -5.063, 14.294], [-5.238, -6.362, 16.299], [-2.141, -3.751, 16.292], [-3.964, -1.333, 16.284], [-3.394, -8.796, 16.288], [-2.722, -6.274, 16.316], [-4.659, -3.841, 16.316], [-1.445, -1.247, 16.297], [-5.912, -8.88, 16.31], [-3.692, -5.058, 18.37], [-5.578, -2.539, 18.368], [-2.414, -0.036, 18.361], [-6.828, -7.58, 18.358], [-6.211, -5.055, 18.367], [-3.062, -2.544, 18.372], [-4.931, -0.028, 18.357], [-4.31, -7.584, 18.359], [-2.138, -3.758, 20.445], [-3.981, -1.327, 20.446], [-3.394, -8.801, 20.428], [-5.224, -6.365, 20.427], [-4.657, -3.836, 20.431], [-1.462, -1.251, 20.433], [-5.912, -8.876, 20.408], [-2.706, -6.287, 20.41]]}, "structure_relaxed_in_r2scan": {"lattice_angstrom": [[-5.035, 0.0, 0.0], [-2.518, -10.071, 0.0], [-0.439, 1.227, 35.909]], "species": ["Cu", "Cu", "Pd", "Pd", "Pd", "Pd", "Cu", "Cu", "Cu", "Cu", "Cu", "Cu", "Pd", "Pd", "Pd", "Pd", "H", "H", "H", "H", "H", "H", "H", "H", "C", "C", "C", "C", "C", "C", "C", "C", "C", "C", "C", "C", "C", "C", "C", "C", "C", "C", "C", "C", "C", "C", "C", "C", "C", "C", "C", "C", "C", "C", "C", "C", "C", "C", "C", "C", "C", "C", "C", "C", "C", "C", "C", "C", "C", "C", "C", "C", "C", "C", "C", "C", "C", "C", "C", "C", "C", "C", "C", "C", "C", "C", "C", "C", "C", "C", "C", "C", "C", "C", "C", "C", "C", "C", "C", "C", "C", "C", "C", "C", "C", "C", "C", "C", "C", "C", "C", "C", "C", "C", "C", "C", "C", "C", "C", "C", "C", "C", "C", "C", "C", "C", "C", "C", "C", "C", "C", "C", "C", "C", "C", "C", "C", "C", "C", "C", "C", "C", "C", "C", "C", "C", "C", "C", "C", "C", "C", "C", "C", "C", "C", "C", "C", "C", "C", "C", "C", "C", "C", "C", "C", "C", "C", "C", "C", "C", "C", "C", "C", "C", "C", "C", "C", "C", "C", "C", "C", "C", "C", "C", "H", "H", "H", "H", "H", "H", "H", "H", "Pd", "Pd", "Pd", "Pd", "Cu", "Cu", "Cu", "Cu", "Cu", "Cu", "Pd", "Pd", "Pd", "Cu", "Pd", "Cu", "Pd", "Pd", "Pd", "Pd", "Cu", "Cu", "Cu", "Cu", "Pd", "Pd", "Pd", "Pd", "Cu", "Cu", "Cu", "Cu", "Pd", "Pd", "Pd", "Pd", "Cu", "Cu", "Cu", "Cu"], "cartesian_positions_angstrom": [[-5.738, -6.292, -13.414], [-4.52, -1.247, -13.404], [-6.384, -8.806, -13.406], [-5.128, -3.769, -13.38], [-3.221, -6.29, -13.376], [-2.003, -1.244, -13.372], [-3.867, -8.804, -13.297], [-2.611, -3.766, -13.266], [-1.123, -2.579, -11.361], [-2.316, -7.626, -11.369], [-5.426, -9.98, -11.363], [-4.094, -4.958, -11.362], [-4.832, -7.456, -11.294], [-1.575, -5.139, -11.288], [-0.392, -0.079, -11.288], [-3.641, -2.399, -11.281], [-3.766, -10.04, -8.958], [-3.775, -2.545, -8.959], [-1.261, -5.008, -8.961], [-6.284, -7.574, -8.956], [-3.779, -7.576, -8.961], [-3.775, -5.012, -8.953], [-1.259, -2.541, -8.947], [-6.294, -10.04, -8.953], [-3.768, -9.619, -7.938], [-6.289, -7.998, -7.94], [-1.257, -2.962, -7.931], [-3.774, -7.998, -7.942], [-3.777, -4.588, -7.938], [-3.774, -2.966, -7.935], [-1.26, -4.584, -7.939], [-6.288, -9.618, -7.936], [-2.517, -2.604, -7.126], [-5.032, -2.604, -7.127], [-5.036, -4.945, -7.132], [-5.029, -9.981, -7.134], [-2.514, -7.64, -7.136], [-2.518, -4.944, -7.132], [-5.031, -7.64, -7.134], [-2.511, -9.98, -7.132], [-2.515, -1.254, -6.32], [-5.034, -1.254, -6.319], [-5.031, -6.294, -6.324], [-2.514, -6.293, -6.324], [-2.512, -3.776, -6.137], [-5.028, -3.777, -6.137], [-5.031, -8.809, -6.142], [-2.514, -8.809, -6.142], [-1.257, -1.26, -5.39], [-3.773, -6.29, -5.394], [-3.775, -1.261, -5.391], [-6.29, -6.29, -5.394], [-1.252, -3.774, -5.289], [-3.77, -3.776, -5.288], [-6.29, -8.811, -5.291], [-3.773, -8.81, -5.291], [-3.777, -2.509, -4.447], [-1.259, -2.508, -4.447], [-3.777, -5.043, -4.448], [-6.294, -5.043, -4.449], [-3.777, -7.541, -4.451], [-1.258, -0.008, -4.45], [-3.777, -0.009, -4.451], [-6.294, -7.541, -4.452], [-5.036, -10.071, -3.561], [-5.036, -7.553, -3.561], [-5.036, -5.036, -3.561], [-2.518, -10.071, -3.561], [-2.518, -7.553, -3.561], [-2.518, -5.036, -3.561], [-2.518, -2.518, -3.561], [-5.036, -2.518, -3.561], [-5.036, -8.812, -2.67], [-5.036, -6.294, -2.67], [-5.036, -3.777, -2.67], [-2.518, -8.812, -2.67], [-2.518, -6.294, -2.67], [-2.518, -3.777, -2.67], [-2.518, -1.259, -2.67], [-5.036, -1.259, -2.67], [-1.259, -1.259, -1.78], [-3.777, -8.812, -1.78], [-3.777, -6.294, -1.78], [-3.777, -1.259, -1.78], [-6.294, -8.812, -1.78], [-6.294, -6.294, -1.78], [-1.259, -3.777, -1.78], [-3.777, -3.777, -1.78], [-3.777, -10.071, -0.89], [-3.777, -7.553, -0.89], [-3.777, -5.036, -0.89], [-3.777, 0.0, -0.89], [-6.294, -7.553, -0.89], [-6.294, -5.036, -0.89], [-1.259, -2.518, -0.89], [-3.777, -2.518, -0.89], [-5.036, -2.518, 0.0], [-2.518, -10.071, 0.0], [-2.518, -7.553, 0.0], [-2.518, -2.518, 0.0], [-5.036, -10.071, 0.0], [-5.036, -7.553, 0.0], [-5.036, -5.036, 0.0], [-2.518, -5.036, 0.0], [-5.036, -1.259, 0.89], [-2.518, -8.812, 0.89], [-2.518, -6.294, 0.89], [-2.518, -1.259, 0.89], [-5.036, -8.812, 0.89], [-5.036, -6.294, 0.89], [-5.036, -3.777, 0.89], [-2.518, -3.777, 0.89], [-3.777, -3.777, 1.78], [-3.777, -1.259, 1.78], [-6.294, -8.812, 1.78], [-1.259, -3.777, 1.78], [-1.259, -1.259, 1.78], [-3.777, -8.812, 1.78], [-3.777, -6.294, 1.78], [-6.294, -6.294, 1.78], [-3.777, -2.518, 2.67], [-6.294, -10.071, 2.67], [-6.294, -7.553, 2.67], [-1.259, -2.518, 2.67], [-3.777, -10.071, 2.67], [-3.777, -7.553, 2.67], [-3.777, -5.036, 2.67], [-1.259, -5.036, 2.67], [-2.518, -5.036, 3.561], [-2.518, -2.518, 3.561], [-5.036, -10.071, 3.561], [-5.036, -5.036, 3.561], [-5.036, -2.518, 3.561], [-2.518, -10.071, 3.561], [-2.518, -7.553, 3.561], [-5.036, -7.553, 3.561], [-2.517, -3.791, 4.449], [-5.034, -1.245, 4.45], [-2.517, -8.826, 4.45], [-5.033, -6.28, 4.449], [-5.035, -8.826, 4.45], [-5.033, -3.79, 4.45], [-2.518, -1.245, 4.449], [-2.514, -6.28, 4.45], [-1.259, -1.243, 5.337], [-3.775, -3.786, 5.338], [-1.258, -3.788, 5.337], [-3.776, -8.823, 5.339], [-6.294, -8.825, 5.339], [-3.776, -1.242, 5.339], [-3.774, -6.281, 5.338], [-6.291, -6.283, 5.34], [-3.78, -2.515, 6.176], [-1.259, -2.515, 6.175], [-3.775, -7.551, 6.177], [-6.291, -7.554, 6.178], [-3.775, 0.002, 6.286], [-3.776, -10.069, 6.285], [-6.294, -5.035, 6.282], [-3.772, -5.033, 6.282], [-5.032, -7.557, 7.03], [-2.516, -7.551, 7.026], [-5.038, -2.513, 7.03], [-2.52, -2.515, 7.026], [-2.517, 0.001, 7.216], [0.001, 0.006, 7.214], [-2.515, -5.026, 7.215], [-5.033, -5.028, 7.209], [-5.032, -6.379, 8.013], [-2.515, -8.718, 8.024], [-5.028, -8.724, 8.03], [-2.516, -1.347, 8.025], [-5.038, -1.342, 8.024], [-2.512, -6.379, 8.02], [-2.518, -3.68, 8.028], [-5.039, -3.683, 8.027], [-1.261, -3.33, 8.841], [-6.29, -8.369, 8.834], [-6.287, -6.749, 8.822], [-3.779, -3.329, 8.833], [-3.77, -8.359, 8.836], [-3.779, -1.709, 8.826], [-1.258, -1.711, 8.83], [-3.774, -6.738, 8.822], [-3.772, -3.754, 9.848], [-6.293, -8.796, 9.848], [-6.284, -6.328, 9.842], [-1.263, -3.753, 9.861], [-3.772, -8.786, 9.857], [-3.781, -6.319, 9.84], [-1.255, -1.287, 9.845], [-3.779, -1.285, 9.849], [-2.028, -3.905, 12.17], [-3.329, -8.927, 12.164], [-4.041, -1.176, 12.159], [-5.302, -6.214, 12.174], [-2.784, -6.391, 12.251], [-5.847, -8.749, 12.24], [-1.523, -1.358, 12.243], [-4.546, -3.723, 12.237], [-3.038, -2.537, 14.15], [-4.311, -7.572, 14.164], [-3.679, -5.052, 14.255], [-2.424, -0.018, 14.247], [-5.555, -2.547, 14.267], [-4.942, -0.026, 14.28], [-6.829, -7.578, 14.278], [-6.197, -5.061, 14.298], [-5.221, -6.362, 16.314], [-2.145, -3.75, 16.311], [-3.956, -1.329, 16.306], [-3.394, -8.793, 16.308], [-2.704, -6.28, 16.332], [-4.663, -3.833, 16.335], [-1.438, -1.249, 16.319], [-5.911, -8.873, 16.332], [-3.684, -5.057, 18.394], [-5.575, -2.535, 18.396], [-2.41, -0.034, 18.391], [-6.825, -7.575, 18.388], [-6.203, -5.054, 18.392], [-3.058, -2.542, 18.399], [-4.927, -0.024, 18.388], [-4.307, -7.582, 18.389], [-2.139, -3.755, 20.481], [-3.969, -1.324, 20.482], [-3.393, -8.797, 20.469], [-5.217, -6.361, 20.468], [-4.658, -3.831, 20.462], [-1.45, -1.25, 20.469], [-5.911, -8.87, 20.444], [-2.699, -6.286, 20.448]]}}], "notes_on_the_results": {"notes": ["at hole barriers under 0.59 eV the Fermi level is inside r²SCAN's own valence band, whose holes may hold the barrier up"]}, "run_times": ["structure search with the learned potential PET-MAD, 3 runs (186 to 247 atoms): 1,545 to 1,869 s each on 16 vCPUs (AMD EPYC).", "r²SCAN relaxation in our DFT code, 2 runs (186 to 232 atoms): 371 to 568 s each on 16 vCPUs (AMD EPYC).", "r²SCAN single point in our DFT code, 2 runs (186 to 232 atoms): 561 to 1,958 s each on 16 vCPUs (AMD EPYC, Intel Xeon)."]}